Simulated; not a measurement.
{"formula": "GdScSb", "space_group": "P4/nmm", "property": "plasma frequency and Fermi velocity", "method": {"name": "r²SCAN+rVV10", "program": "The DFT code and BoltzTraP2 26.3.1", "known_error": "In our tests on 28 metals, its plasma frequencies missed the measured ones by 13% in the median and were mostly too high, most of all in the magnets Fe and FeSn, at 1.7 and 2.6 times the measured."}, "notes": ["BoltzTraP2 interpolated the bands from 459 irreducible k-points. The sums over the Fermi surface are at 300 K, without spin–orbit coupling. The plasma frequency is Drude's, unscreened. All electrons are taken to have one mean free path λ, which isn't calculated. Correlations that make electrons heavier are left out.", "These are the figures of the magnetic order that is given, and can change much with that order.", "The remaining notes are on the crystal's structure and ground state.", "r²SCAN+rVV10 can give a metal moments that are too large, or that the real one lacks, and can choose the wrong order."], "caution": "The crystal's structure or ground state is in some doubt; see the notes after the results.", "values": {"plasma_frequency_eV": 2.37, "rms_fermi_velocity_1e5_m_per_s": 3.29, "resistivity_times_mean_free_path_1e-16_ohm_m2": 30.4, "lowest_plasma_frequency_eV": 0.63, "highest_plasma_frequency_eV": 2.86, "resistivity_times_mean_free_path_along_best_axis_1e-16_ohm_m2": 20.9, "resistivity_times_mean_free_path_along_worst_axis_1e-16_ohm_m2": 321, "spin_polarisation_of_current_percent": 17}, "structure": {"origin_choice": 2, "cell": {"a": 4.328, "c": 8.3}, "sites": [["Gd", "2c", 0.25, 0.25, 0.3543], ["Sc", "2a", 0.75, 0.25, 0], ["Sb", "2c", 0.25, 0.25, 0.7441]], "relaxed_in": "r²SCAN+rVV10", "starting_structure": "a calculated one from the Open Quantum Materials Database"}, "ground_state": {"method": "r²SCAN+rVV10", "program": "dft", "energy_above_hull_meV_per_atom": 0, "magnetic_order": "ferrimagnetic"}, "notes_on_the_results": {"notes": ["The plasma frequency is 2.86 eV in the ab plane and 0.63 along c, with a root mean square of 2.37.", "The resistivity times λ is 20.9 × 10⁻¹⁶ Ω m² in the ab plane and 321 along c, with a harmonic mean of 30.4.", "The mean plasma frequency is 1.81 eV for the majority spin and 1.53 eV for the minority spin, which add in squares. In these sums the two spins have 0.37 and 0.14 states per eV and atom, with root-mean-square velocities of 2.96 and 4.00 × 10⁵ m/s. With one relaxation time, the current's spin polarisation is 17%, in favour of the majority spin.", "The remaining notes are on the crystal's structure and ground state.", "Learned potentials relaxed some other structures of this formula and put them higher, and DFT didn't calculate them, so one may still be lower."]}, "run_times": {"this_property": ["r²SCAN+rVV10 single point with band energies, 7 runs (12 atoms, 288 k-points, spin-polarised): from 22 s (bands at 40 k-points) to 90 s (bands at 459 k-points) on 16 vCPUs (AMD EPYC), summing to 6.1 min.", "BoltzTraP2, band interpolation and Boltzmann transport, 4 runs (12 atoms): from 4 s (14 bands, 40 irreducible k-points) to 8 s (15 bands, 459 irreducible k-points) on 4 vCPUs (AMD EPYC), summing to 22 s.", "Together these used 1.7 vCPU-hours."]}}